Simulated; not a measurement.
{"formula": "Ca2Ag5Au4", "space_group": "Fmmm", "property": "orbital make-up of the electronic states", "method": {"name": "r²SCAN, with Löwdin's projections of the states", "program": "our DFT code", "known_error": "In our tests on 61 crystals, our DFT code and VASP agreed within 0.05 eV on a centre and 1 point on a share nine times in ten, but another choice of orbitals often changes a share by 10 to 60% of itself, and typically moves a centre by 0.1 eV, or by 0.3 for an early metal's d and 0.7 for a metal's p."}, "notes": ["Our DFT code projects the states on free atoms' orbitals, made orthogonal by Löwdin's method, and our own script averages over energy, so counts and shares are approximate.", "A shell's centre is the mean energy of the middle 80% of its filled states, over all its element's atoms, and its marks are the means around their 10% and 90% points. Its count includes its share of the bonds, so a formally empty shell has one too.", "Energies are from the Fermi level, and states are counted down to −12 eV. A shell may have gaps between its marks, so its centre is a mean and needn't be a level. Weight in a distant band can pull a mark far out, and the centre too.", "Densities of states are of both spins, and are converged to about 5%, except beside narrow peaks and in dips. Those at the Fermi level are averaged over about 0.1 eV, so beside a steep edge they take in its tail.", "The empty d shell of Ca is projected on for the shares, and not for the counts.", "The d shell of Ca is wide enough to take in part of the neighbours' states, so its weight at the Fermi level can be too high.", "These states are calculated without spin–orbit coupling, which would split Au 5d."], "caution": "Some of these results are doubtful; see the notes after them.", "values": {"filled_shells": {"Ag 4d": {"electrons_per_atom": 9.9, "centre_eV": -4.81, "lower_mark_eV": -6.2, "upper_mark_eV": -3.3}, "Au 5d": {"electrons_per_atom": 9.8, "centre_eV": -4.42, "lower_mark_eV": -5.9, "upper_mark_eV": -3.1}}, "states_at_the_fermi_level_per_eV_per_atom": 0.3, "mean_states_per_eV_per_atom_in_ranges_from_the_fermi_level": {"−1.5 to 0 eV": 0.26, "−0.3 to 0 eV": 0.28, "0 to 0.3 eV": 0.32, "0 to 1.5 eV": 0.39}, "shares_at_the_fermi_level_percent": {"Ca 3d": 16, "Ag 4d": 7, "Au 5d": 6, "the rest": 71}, "states_at_the_fermi_level_per_eV_per_atom_of_its_element": {"Ca 3d": 0.26, "Ag 4d": 0.046, "Au 5d": 0.047}}, "structure": {"cell": {"a": 5.55, "b": 9.26, "c": 18.464}, "sites": [["Ca", "8i", 0, 0, 0.3643], ["Ag", "4a", 0, 0, 0], ["Ag", "8e", 0.25, 0.25, 0], ["Ag", "8f", 0.25, 0.25, 0.25], ["Au", "16m", 0, 0.16, 0.1281]], "relaxed_in": "r²SCAN", "starting_structure": "a calculated one from the Alexandria database"}, "ground_state": {"method": "r²SCAN", "program": "our DFT code", "energy_above_hull_meV_per_atom": 97, "magnetic_order": "none"}, "notes_on_the_results": {"notes": ["Within 1.5 eV of the Fermi level the density of states, per eV and atom and averaged over about 0.1 eV, is highest (0.46) at +0.90 eV. Within 1.5 eV of the Fermi level it is lowest (0.21) at −0.95 eV.", "The rest of the states lies in shells that aren't named, such as most elements' outer s, or in no orbital, as between the atoms. At the Fermi level it is so large that the named shells are a poor description. Most metals' empty p shells aren't projected on, so their neighbours' counts and shares take in part of that weight."]}, "run_times": {"this_property": ["Our DFT code, r²SCAN single point with density of states, 2 runs (11 atoms, 8×8×8 k-mesh, 14×14×14 k-mesh for the density of states): 45 to 46 s each on 16 vCPUs (AMD EPYC).", "Of these, the runs added for the analysis of the shells (methods run: r²SCAN) used 12 vCPU-minutes.", "Of these, the runs added for the analysis of the Fermi level (methods run: r²SCAN) used 12 vCPU-minutes.", "A calculation may also rest on runs that weren't added for it."]}}